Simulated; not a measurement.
{"formula": "RbAgCoBr4", "space_group": "P2_1/m", "property": "effective masses", "method": {"name": "r²SCAN+U+rVV10 without spin–orbit coupling or phonons, as the bare bands' conductivity masses, averaged over each edge's carriers at 300 K", "program": "The DFT code and BoltzTraP2 26.3.1"}, "notes": ["A carrier's mass is the harmonic mean over directions.", "The distance to the next band is the least at one k-point, among the states within 0.1 eV of the edge.", "The masses are averaged over magnetic domains.", "The moments are held in their order, which a real crystal may have lost at 300 K. Another order, even of nearly the same energy, can halve or double a heavy mass.", "Values are capped at 50 mₑ. A heavier mass is only rough, and the interpolation's noise can make it far too light.", "These masses can depend strongly on the U, and with the same U two codes differed by a quarter in one of our tests. Real carriers in such a crystal may hop as small polarons, which are left out.", "The remaining notes are on the crystal's structure and ground state.", "In our tests on five chlorides and bromides, the gap in r²SCAN with a U was up to 1.5 eV too narrow.", "r²SCAN+U+rVV10 can choose the wrong magnetic order, or give one to a crystal that really has none."], "caution": "Some of these results are doubtful; see the notes after them.", "structure": {"cell": {"a": 6.38, "b": 7.408, "c": 9.278, "beta": 107.21}, "sites": [["Rb", "2e", 0.2483, 0.25, 0.4295], ["Ag", "2e", 0.3342, 0.25, 0.9747], ["Co", "2e", 0.6974, 0.25, 0.817], ["Br", "2e", 0.842, 0.25, 0.6056], ["Br", "2e", 0.9701, 0.25, 0.0582], ["Br", "4f", 0.4425, -0.0018, 0.7815]], "relaxed_in": "r²SCAN+U+rVV10 (U = 2.3 eV on Co)", "starting_structure": "a calculated one from the Alexandria database"}, "values": {"electron_mass_mₑ": 11, "electron_masses_by_direction_mₑ": {"at 2° from c": 4.7, "along b": 25, "at 2° from the normal to the bc plane": 40}, "electron_density_of_states_mass_mₑ": 6.9, "effective_density_of_conduction_states_at_300_K_per_cm3": 4.5e+20, "distance_to_the_next_conduction_band_of_its_spin_eV": 0.04, "hole_mass_mₑ": 2.5, "hole_masses_by_direction_mₑ": {"along b": 0.85, "along c": 35, "normal to the bc plane": "over 50"}, "hole_density_of_states_mass_mₑ": 7.2, "effective_density_of_valence_states_at_300_K_per_cm3": 4.8e+20, "distance_to_the_next_valence_band_of_its_spin_eV": 0.06}, "ground_state": {"method": "r²SCAN+U+rVV10", "program": "dft", "energy_above_hull_meV_per_atom": 28, "magnetic_order": "antiferromagnetic"}, "notes_on_the_results": {"notes": ["Holes: 0.85 mₑ along b, 35.2 along c and 240 normal to the bc plane, with a harmonic mean of 2.48. Their density-of-states mass, with all bands and valleys, is 7.19 mₑ. At the edge's own wavevector, the next band of its spin lies 0.20 eV lower. Among the states within 0.1 eV of the edge, that vertical distance falls to about 0.06 eV.", "The magnetic cell is twice as large as the crystal's primitive cell. That folds the bands, so the next band can be the same one, brought from another wavevector."], "on_the_method": {"known_error": "We have no test on magnets or on bands as narrow as its electrons', whose masses depend strongly on the functional and the U, and whose real carriers often hop as small polarons."}}, "run_times": {"this_property": ["r²SCAN+U+rVV10 single point with band energies, 11 runs (28 atoms, 45 k-points, spin-polarised): from 42 s (bands at 1 k-point) to 5.3 min (bands at 160 k-points) on 16 vCPUs (Intel Xeon), summing to 36 min.", "BoltzTraP2, band interpolation and Boltzmann transport (28 atoms, 28 bands, 574 irreducible k-points): 38 s on 4 vCPUs (AMD EPYC).", "Together these used 9.6 vCPU-hours."]}}